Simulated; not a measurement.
{"formula": "RhSnSbO6", "space_group": "P4_2nm", "property": "lattice thermal conductivity", "of": {"temperature_K": 300}, "method": {"name": "the phonons' Boltzmann equation with three-phonon, four-phonon and isotope scattering, and wave-like tunnelling between branches, on forces from r²SCAN", "program": "The DFT code, phono3py 4.13 and FourPhonon 1.3, with our own scripts for the force constants", "known_error": "In our test of r²SCAN near 300 K on 44 crystals that are bonded in three dimensions, it lay typically 13% above single crystals' measured values and 50% above polycrystals', and one in ten was off by a factor of 2."}, "notes": ["The conductivity is a mean over directions, for the perfect lattice as it is at 0 K, whether or not that survives to this temperature.", "The force constants were fitted to the forces in 78 randomly displaced supercells, with Born charges found by perturbation theory with r²SCAN.", "The strongest bonds set the cubic forces' share, which says little of a loosely held atom.", "The carriers' medians are weighted by the heat that each mode carries, and that of the free path needn't be the product of the other two. These medians follow whichever modes still carry the heat, so more scattering can raise them.", "Branches are counted from the lowest at each wavevector.", "The phonons' mesh has 405 wavevectors, and a listed mode's share of the heat is that of all its equivalent wavevectors together. The modes nearest Γ also stand for the longer waves that the mesh misses, so their shares, and those of the lowest frequencies, depend on the mesh.", "Tunnelling between branches is in the conductivity, and is left out of the shares of the heat and of the medians.", "The grains' walls are taken to scatter every phonon. The values by axis within one grain include tunnelling.", "The crystal is taken as perfectly ordered, and any mixing of its elements on one kind of site, as in a solid solution, would usually lower the conductivity, and greatly if their masses differ widely.", "An element's sites are numbered in the order in which the structure lists them.", "Wavevectors q are in the reciprocal axes of the conventional cell.", "The values leave out spin–orbit coupling.", "The remaining notes are on the crystal's structure and ground state.", "In our tests on compounds of Rh, Ir, Pd, Pt or Au with oxygen or a halogen, the gap in r²SCAN was typically 30 to 50% narrower than HSE06's, which may itself be too wide."], "structure": {"cell": {"a": 4.673, "c": 9.451}, "sites": [["Rh", "2a", 0, 0, 0], ["Sn", "2a", 0, 0, 0.3331], ["Sb", "2a", 0, 0, 0.6657], ["O", "4c", 0.1891, 0.1891, 0.8299], ["O", "4c", 0.193, 0.193, 0.5037], ["O", "4c", 0.1972, 0.1972, 0.1659]], "relaxed_in": "r²SCAN", "starting_structure": "a calculated one from the Alexandria database"}, "values": {"conductivity_W_per_m_K": 34, "conductivity_by_axis_W_per_m_K": {"a": 30, "b": 30, "c": 43}, "isotopically_pure_conductivity_W_per_m_K": 35, "conductivity_in_100_nm_grains_W_per_m_K": 17, "conductivity_by_axis_within_one_100_nm_grain_W_per_m_K": {"a": 16, "b": 16, "c": 20}, "frequency_below_which_heat_is_carried_in_100_nm_grains_cm-1": {"50%": 124, "90%": 255}, "percent_of_heat_by_the_lowest_three_branches_in_100_nm_grains": 47, "lattice_thermal_diffusivity_mm2_per_s": 13, "isochoric_heat_capacity_MJ_per_m3_K": 2.61, "heat_carriers": {"median_free_path_nm": 97, "median_speed_km_per_s": 3.7, "median_lifetime_ps": 23, "percent_of_heat_capacity_that_carries_half_the_heat": 1.7}, "frequency_below_which_heat_is_carried_cm-1": {"50%": 98, "90%": 215}, "percent_of_heat_by_frequency_cm-1": {"0 to 50": 15, "50 to 100": 37, "100 to 150": 26, "150 to 200": 9, "200 to 250": 7, "250 to 300": 4, "over 300": 2}, "percent_of_heat_by_branch": {"1": 27, "2": 18, "3": 20, "4": 5, "5": 8, "6": 2, "7 to 54": 21}, "modes_that_carry_the_most_heat": [{"branch": 3, "at": "q = (1/9, 0, 1/5)", "equivalent_wavevectors": 8, "frequency_cm-1": 76, "speed_km_per_s": 7.3, "lifetime_ps": 46, "percent_of_heat": 4.6}, {"branch": 3, "at": "q = (0, 0, 1/5)", "equivalent_wavevectors": 2, "frequency_cm-1": 58, "speed_km_per_s": 8.1, "lifetime_ps": 120, "percent_of_heat": 4.0}, {"branch": 1, "at": "q = (1/9, 0, 0)", "equivalent_wavevectors": 4, "frequency_cm-1": 30, "speed_km_per_s": 3.8, "lifetime_ps": 190, "percent_of_heat": 3.2}, {"branch": 5, "at": "q = (1/9, 0, 2/5)", "equivalent_wavevectors": 8, "frequency_cm-1": 124, "speed_km_per_s": 7.4, "lifetime_ps": 34, "percent_of_heat": 2.5}, {"branch": 1, "at": "q = (1/9, 0, 1/5)", "equivalent_wavevectors": 8, "frequency_cm-1": 39, "speed_km_per_s": 3.7, "lifetime_ps": 95, "percent_of_heat": 2.4}, {"branch": 3, "at": "q = (1/9, 0, 0)", "equivalent_wavevectors": 4, "frequency_cm-1": 48, "speed_km_per_s": 6.0, "lifetime_ps": 54, "percent_of_heat": 2.2}, {"branch": 1, "at": "q = (2/9, 1/9, 1/5)", "equivalent_wavevectors": 16, "frequency_cm-1": 60, "speed_km_per_s": 4.2, "lifetime_ps": 36, "percent_of_heat": 1.7}, {"branch": 2, "at": "q = (1/9, 1/9, 1/5)", "equivalent_wavevectors": 8, "frequency_cm-1": 59, "speed_km_per_s": 4.5, "lifetime_ps": 49, "percent_of_heat": 1.6}], "heat_capacity_weighted_anharmonic_linewidth_percent_of_frequency": 0.55, "cubic_forces_at_classical_thermal_displacements_percent_of_harmonic": 13, "four_phonon_percent_of_heat_carrying_phonons_scattering": 5, "tunnelling_percent_of_conductivity": 1}, "ground_state": {"method": "r²SCAN", "program": "dft", "energy_above_hull_meV_per_atom": 2, "magnetic_order": "none"}, "notes_on_the_results": {"notes": ["The conductivity would be 6% higher without four-phonon scattering, and unchanged in the relaxation-time approximation.", "Our own correction for the longest sound waves, which phono3py's mesh samples poorly, gives 11% of the conductivity.", "By the fitted force constants, the lowest optical mode at Γ is 98 cm⁻¹, moving the atoms mostly perpendicular to c, with 100% of its kinetic energy on O (37% on O3 and 35% on O1); and the lowest mode of the waves that double the cell, at Z, is 62 cm⁻¹, moving the atoms mostly perpendicular to c, with 32% of its kinetic energy on Sn, 30% on Sb, 19% on O and 19% on Rh. A mode can be low because its atoms are heavy, so these shares needn't show which atom is held most loosely.", "A separate calculation of its harmonic spectrum, by frozen waves, found no imaginary mode at its own wavevectors."]}, "run_times": {"this_property": ["Drawing of randomly displaced supercells: 3 s on 4 vCPUs (Intel Xeon).", "r²SCAN single point, 82 runs: from 9 s (54 atoms, 12 k-points) to 62 s (90 atoms, 3×3×3 k-mesh) on 16 vCPUs (AMD EPYC), summing to 24 min.", "r²SCAN DFPT permittivity and Born charges with their ground state (18 atoms, 100 k-points, further k-points of its own for the field's response): 42 s on 16 vCPUs (AMD EPYC).", "phono3py and FourPhonon, phonon Boltzmann transport with three-phonon scattering and randomly sampled four-phonon processes, after a fit of force constants to given forces (18 atoms, 405 three-phonon q-points): 3.0 min on 16 vCPUs (AMD EPYC).", "Together these used 7.5 vCPU-hours."]}}